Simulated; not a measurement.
{"material": "amorphous SiO₂/largely crystalline HfO₂ with an oxide layer of 50% La and 50% Y", "family": "dipole layers between amorphous silica and largely crystalline hafnia", "design": {"dopant": "Y", "codopant": "La", "share": 50}, "added_cations_1e14_per_cm2": {"La": 3.63, "Y": 3.63}, "method": "Learned potentials made this structure. NEP89 quenched the two films, and PET-MAD relaxed them, and then, with every mass set to 25 u, melted the middle of the stack at 5000 K, held it at 3200 K for 4.5 ps, cooled it to 1400 K in 9 ps and then to 100 K, and relaxed it. r²SCAN at 500 eV (PAW, Γ point, dipole correction) then relaxed it for up to 12 steps, towards 0.12 eV/Å. Atoms tagged 0 stayed where the potentials put them, and those tagged 2 moved as one body. The undoped stacks' and crystalline oxides' values were calculated beforehand in the DFT code, with the same PAW files. A threshold shift is the vacuum step of a blank, which is the same stack with a layer of HfO₂, less this stack's.", "check_against_measurements": "This method missed its check: for six elements, differences between mean shifts were 0.32 V off, where 0.25 was allowed and predicting no change gives 0.44. That supports a large change's direction, and not its size. The other quantities are unchecked. Measured with Y alone, in other stacks: −0.14 V for 0.1 nm of its oxide, and −0.22 V for 0.7 nm (Zheng et al., IEEE Transactions on Electron Devices, 2022).", "limits": "There is no silicon channel, gate metal or fixed charge, and the layer was put at the interface by hand. The potentials have no explicit long-range electrostatics. PET-MAD's energies favour large dipoles more than r²SCAN's do, so it probably exaggerates differences between layers. The slab's free faces can set its gap. The melt's height is fixed by an assumed volume for each oxide, which the added thickness mostly repeats.", "note": "This is one small glass. Its step scatters from glass to glass by 0.6 to 1.2 V, depending on the layer, so only the mean of many is a prediction. A state's shares are as the DFT code divides it among the atoms, and another division would give other shares.", "zero_of_the_shifts": "The blank only adds HfO₂ to HfO₂, which should shift nothing, yet its vacuum step lies 0.26 ± 0.05 V from that of the stack with no layer, for an unknown cause. So the zero of these shifts is unsure by about that much, and those from the blank were mostly more negative than the measured ones.", "threshold_shift_of_all_cells_V": {"mean": -0.47, "standard_error": 0.073, "cells": 127, "mean_from_the_stack_with_no_layer": -0.209}, "r2SCAN": {"vacuum_step_hafnia_less_silica_eV": -0.035, "slab_gap_eV": 3.174, "highest_filled_state_shares": {"Si": 0.0, "O": 0.95, "Hf": 0.05, "La": 0.0, "Y": 0.0}, "lowest_empty_state_shares": {"Si": 0.0, "O": 0.07, "Hf": 0.0, "La": 0.93, "Y": 0.0}, "threshold_shift_V": -1.213, "largest_force_left_eV_per_angstrom": 0.093, "dopants": {"La": {"effective_coordination_number": 4.31, "oxygen_bond_angstrom": 2.38, "share_of_its_oxygens_on_Si": 0.72, "share_of_its_oxygens_on_Hf": 0.39}, "Y": {"effective_coordination_number": 5.47, "oxygen_bond_angstrom": 2.281, "share_of_its_oxygens_on_Si": 0.74, "share_of_its_oxygens_on_Hf": 0.26}}, "Si_O_Si_bridges": 39, "oxygens_on_one_Si": 18, "O_O_bonds": 0}, "structure_from_the_learned_potentials": {"cell_angstrom": [10.5, 10.5, 29.0], "elements": "Si O O O O O O Si O Si O O Si O Si Si O O O O O O O Si O Si Si Si O Si O O Si O Si O O O Si Si O O O O O O Si Si O O O O O O Si Si O O O O O Si Si O O O O Si O Si O Si Hf O O Hf O O Hf Hf Hf O O Hf O O Hf O O O O O O Hf Hf O O Hf O O O O O O O O Hf O O Hf O O Hf Hf O O Hf O O O O O O Hf O Hf O O O Hf O O O Hf Hf Hf Hf O O O O O Hf Hf O La La O O O O La O Y O O Y O Y La O Y O O", "tags": "11101010101011101001100101010110001111101001011000011100110100110100000121111222111222112121221211121112111222122122121122212111121221212121222211111111111111111111", "positions_angstrom": [[7.767, 5.727, 11.892], [6.596, 8.571, 14.298], [2.815, 3.318, 15.288], [4.388, 4.452, 5.951], [9.859, 9.174, 11.737], [7.135, 4.186, 5.884], [9.251, 1.406, 10.771], [8.097, 5.47, 6.259], [5.224, 3.229, 11.238], [2.338, 1.19, 5.695], [6.544, 1.144, 9.688], [5.652, 2.505, 7.328], [5.151, 8.158, 9.455], [6.54, 8.155, 10.217], [1.218, 3.358, 12.255], [0.326, 8.301, 8.32], [7.121, 5.424, 10.402], [5.387, 7.601, 7.929], [7.51, 8.94, 6.862], [4.458, 9.617, 9.81], [7.372, 10.373, 12.299], [2.685, 3.723, 7.663], [7.8, 0.941, 7.452], [9.911, 2.72, 10.053], [9.202, 10.196, 5.307], [4.019, 9.933, 11.341], [0.176, 9.542, 5.638], [2.471, 4.743, 14.572], [9.549, 5.746, 5.558], [3.864, 2.396, 10.951], [2.717, 3.43, 11.48], [5.148, 8.707, 5.667], [6.307, 1.23, 8.1], [0.181, 9.492, 7.252], [2.288, 8.014, 10.467], [8.197, 2.164, 13.776], [9.549, 8.316, 9.247], [1.176, 7.099, 11.208], [7.497, 4.726, 8.973], [5.132, 10.328, 5.923], [8.094, 4.268, 12.571], [1.743, 5.409, 5.723], [5.978, 4.854, 8.165], [1.432, 4.594, 13.272], [0.517, 6.892, 7.53], [3.454, 2.002, 9.437], [8.169, 3.728, 14.22], [0.481, 6.482, 5.956], [0.49, 7.967, 5.17], [2.345, 2.781, 5.238], [3.814, 0.568, 5.378], [3.803, 7.242, 10.196], [1.76, 8.544, 9.065], [0.731, 2.473, 9.097], [2.765, 4.144, 6.093], [6.256, 7.944, 6.598], [8.44, 3.434, 9.526], [9.074, 6.633, 11.798], [8.501, 5.274, 7.835], [3.997, 1.345, 16.758], [6.557, 0.323, 5.26], [7.849, 10.387, 6.191], [6.222, 9.835, 13.376], [2.556, 9.244, 11.505], [1.267, 0.123, 5.066], [0.979, 1.94, 12.927], [5.297, 0.058, 7.549], [2.272, 2.344, 8.408], [1.971, 1.234, 7.279], [5.749, 4.013, 6.774], [7.004, 6.656, 5.979], [10.338, 7.661, 12.067], [10.048, 2.27, 23.499], [7.813, 5.946, 18.288], [1.954, 4.005, 20.322], [1.308, 5.759, 19.454], [6.755, 2.022, 17.915], [3.65, 4.019, 23.926], [2.208, 7.518, 22.404], [4.799, 5.768, 23.492], [3.223, 0.584, 18.425], [10.104, 8.235, 16.646], [2.108, 7.53, 20.336], [10.046, 5.77, 23.508], [6.048, 5.768, 21.907], [6.09, 0.517, 23.873], [8.281, 0.744, 18.353], [2.536, 6.293, 18.045], [8.899, 7.521, 23.934], [5.132, 6.498, 16.42], [8.902, 0.526, 23.934], [1.771, 0.512, 20.2], [8.9, 4.018, 23.929], [4.797, 9.265, 23.498], [0.851, 9.02, 19.841], [0.798, 9.263, 21.922], [9.758, 9.736, 18.799], [6.442, 5.705, 19.62], [9.427, 1.934, 19.435], [0.841, 4.021, 23.872], [7.315, 9.26, 18.126], [4.449, 9.521, 18.663], [4.189, 1.798, 19.58], [3.326, 9.266, 22.11], [7.448, 7.599, 20.261], [5.647, 0.627, 14.121], [3.88, 7.652, 17.566], [8.577, 2.271, 22.11], [0.842, 0.52, 23.872], [7.463, 7.52, 22.401], [5.314, 4.213, 18.714], [3.65, 7.518, 23.925], [10.049, 9.269, 23.509], [6.449, 6.661, 14.992], [8.576, 9.272, 22.123], [3.322, 5.768, 22.109], [0.366, 10.071, 16.876], [0.805, 2.269, 21.917], [6.994, 0.518, 20.157], [0.448, 4.144, 18.332], [0.796, 5.773, 21.92], [3.329, 2.267, 22.116], [6.091, 4.025, 23.873], [0.785, 2.401, 19.683], [3.651, 0.516, 23.929], [6.087, 9.064, 19.747], [1.024, 0.018, 15.072], [1.49, 5.394, 15.681], [6.82, 4.392, 14.895], [7.464, 0.521, 22.406], [1.361, 1.564, 17.808], [8.575, 5.771, 22.119], [6.09, 7.514, 23.868], [8.669, 7.699, 18.097], [7.461, 4.021, 22.4], [6.02, 2.47, 19.763], [4.797, 2.268, 23.505], [1.88, 9.37, 18.123], [6.051, 2.274, 21.922], [5.142, 7.237, 19.198], [0.84, 7.52, 23.882], [6.051, 9.264, 21.915], [2.212, 4.018, 22.4], [2.214, 0.517, 22.401], [6.508, 6.259, 12.777], [9.886, 0.375, 13.459], [3.45, 0.176, 14.841], [3.804, 5.455, 13.956], [9.356, 0.892, 16.636], [10.298, 7.198, 19.259], [3.9, 0.994, 11.75], [4.49, 5.48, 11.853], [3.559, 8.859, 16.01], [7.218, 2.087, 11.66], [0.177, 7.65, 13.618], [7.267, 3.976, 20.365], [0.694, 3.272, 16.431], [4.936, 9.24, 12.464], [10.167, 6.502, 15.278], [5.165, 3.388, 16.601], [9.495, 4.195, 15.031], [8.208, 9.609, 10.246], [8.095, 6.87, 15.923], [0.042, 3.722, 11.185]]}, "structure_after_r2SCAN": {"cell_angstrom": [10.5, 10.5, 29.0], "elements": "Si O O O O O O Si O Si O O Si O Si Si O O O O O O O Si O Si Si Si O Si O O Si O Si O O O Si Si O O O O O O Si Si O O O O O O Si Si O O O O O Si Si O O O O Si O Si O Si Hf O O Hf O O Hf Hf Hf O O Hf O O Hf O O O O O O Hf Hf O O Hf O O O O O O O O Hf O O Hf O O Hf Hf O O Hf O O O O O O Hf O Hf O O O Hf O O O Hf Hf Hf Hf O O O O O Hf Hf O La La O O O O La O Y O O Y O Y La O Y O O", "tags": "11101010101011101001100101010110001111101001011000011100110100110100000121111222111222112121221211121112111222122122121122212111121221212121222211111111111111111111", "positions_angstrom": [[7.838, 5.846, 11.83], [6.744, 8.888, 14.281], [2.526, 3.004, 14.961], [4.388, 4.452, 5.951], [10.046, 9.254, 11.596], [7.135, 4.186, 5.884], [9.276, 1.472, 10.768], [8.097, 5.47, 6.259], [5.254, 3.221, 11.214], [2.338, 1.19, 5.695], [6.555, 1.145, 9.684], [5.652, 2.505, 7.328], [5.19, 8.199, 9.443], [6.604, 8.273, 10.143], [1.27, 3.492, 12.05], [0.326, 8.301, 8.32], [7.144, 5.496, 10.372], [5.387, 7.601, 7.929], [7.51, 8.94, 6.862], [4.446, 9.64, 9.772], [7.611, 10.345, 12.185], [2.685, 3.723, 7.663], [7.8, 0.941, 7.452], [9.901, 2.775, 10.024], [9.202, 10.196, 5.307], [4.032, 9.969, 11.301], [0.176, 9.542, 5.638], [2.518, 4.531, 14.434], [9.549, 5.746, 5.558], [3.887, 2.428, 10.866], [2.762, 3.542, 11.264], [5.148, 8.707, 5.667], [6.307, 1.23, 8.1], [0.181, 9.492, 7.252], [2.353, 8.006, 10.416], [8.404, 2.309, 13.76], [9.541, 8.282, 9.215], [1.229, 7.079, 11.114], [7.496, 4.735, 8.972], [5.132, 10.328, 5.923], [8.172, 4.39, 12.502], [1.743, 5.409, 5.723], [5.978, 4.854, 8.165], [1.54, 4.701, 13.092], [0.517, 6.892, 7.53], [3.51, 1.981, 9.36], [8.385, 3.892, 14.13], [0.481, 6.482, 5.956], [0.49, 7.967, 5.17], [2.345, 2.781, 5.238], [3.814, 0.568, 5.378], [3.874, 7.248, 10.172], [1.784, 8.557, 9.032], [0.746, 2.464, 9.097], [2.765, 4.144, 6.093], [6.256, 7.944, 6.598], [8.431, 3.451, 9.482], [9.133, 6.756, 11.722], [8.501, 5.274, 7.835], [4.494, 1.754, 16.53], [6.557, 0.323, 5.26], [7.849, 10.387, 6.191], [6.371, 9.988, 13.191], [2.622, 9.199, 11.498], [1.267, 0.123, 5.066], [1.072, 2.027, 12.619], [5.297, 0.058, 7.549], [2.272, 2.344, 8.408], [1.971, 1.234, 7.279], [5.749, 4.013, 6.774], [7.004, 6.656, 5.979], [10.438, 7.73, 11.968], [10.598, 2.559, 23.322], [8.353, 6.203, 18.139], [2.526, 4.287, 20.142], [1.8, 6.01, 19.28], [7.307, 2.372, 17.773], [4.2, 4.308, 23.748], [2.757, 7.807, 22.227], [5.348, 6.056, 23.314], [3.735, 0.879, 18.179], [10.581, 8.426, 16.522], [2.642, 7.806, 20.152], [10.596, 6.058, 23.33], [6.598, 6.057, 21.73], [6.64, 0.806, 23.696], [8.778, 1.023, 18.206], [2.95, 6.614, 17.828], [9.448, 7.81, 23.757], [5.42, 6.848, 16.221], [9.451, 0.815, 23.756], [2.345, 0.785, 20.021], [9.449, 4.307, 23.752], [5.346, 9.554, 23.32], [1.358, 9.269, 19.695], [1.347, 9.552, 21.745], [10.26, 9.989, 18.616], [6.976, 6.017, 19.49], [9.995, 2.17, 19.24], [1.391, 4.31, 23.695], [7.809, 9.572, 17.958], [4.932, 9.841, 18.575], [4.698, 2.15, 19.272], [3.875, 9.555, 21.933], [7.978, 7.906, 20.075], [5.884, 0.998, 13.543], [4.26, 8.057, 17.449], [9.127, 2.56, 21.933], [1.391, 0.809, 23.695], [8.013, 7.809, 22.223], [5.798, 4.562, 18.656], [4.199, 7.807, 23.747], [10.598, 9.558, 23.332], [6.8, 6.957, 14.89], [9.126, 9.561, 21.946], [3.872, 6.057, 21.931], [0.863, 10.259, 16.729], [1.354, 2.558, 21.739], [7.521, 0.821, 19.984], [0.908, 4.366, 18.248], [1.346, 6.062, 21.743], [3.878, 2.556, 21.938], [6.64, 4.314, 23.695], [1.35, 2.66, 19.55], [4.2, 0.805, 23.751], [6.592, 9.358, 19.573], [1.343, 0.09, 14.844], [1.748, 5.324, 15.598], [7.096, 4.615, 14.86], [8.014, 0.81, 22.228], [1.843, 1.738, 17.63], [9.125, 6.06, 21.942], [6.639, 7.803, 23.691], [9.161, 7.986, 18.001], [8.011, 4.31, 22.223], [6.537, 2.772, 19.62], [5.346, 2.557, 23.327], [2.377, 9.577, 17.977], [6.6, 2.563, 21.744], [5.68, 7.548, 18.953], [1.39, 7.809, 23.705], [6.6, 9.553, 21.738], [2.762, 4.306, 22.222], [2.763, 0.806, 22.224], [6.617, 6.433, 12.737], [10.115, 0.449, 13.324], [3.671, 0.698, 14.647], [3.999, 5.034, 13.963], [9.889, 1.201, 16.48], [10.798, 7.472, 19.148], [3.802, 1.032, 11.686], [4.578, 5.457, 11.878], [3.962, 9.417, 15.971], [7.198, 2.066, 11.807], [0.32, 7.735, 13.51], [7.806, 4.268, 20.185], [0.711, 3.278, 16.394], [5.042, 9.36, 12.397], [10.525, 6.62, 15.229], [5.561, 3.795, 16.586], [9.718, 4.375, 14.902], [8.301, 9.716, 10.157], [8.464, 7.174, 15.77], [0.047, 3.882, 11.05]]}, "run_times": ["melt and quench of 2 cells with the learned potential PET-MAD, 64 runs (164 atoms): 2,555 to 6,030 s each on 4 vCPUs (AMD EPYC, Intel Xeon).", "r²SCAN relaxation, 128 runs (164 atoms): 91 to 1,056 s each on 16 vCPUs (AMD EPYC, Intel Xeon).", "HSE06 single point, 4 runs (164 atoms): 394 to 1,043 s each on 16 vCPUs (AMD EPYC, Intel Xeon)."]}